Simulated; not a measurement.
{"formula": "MgAl2TiO6", "space_group": "R3", "property": "effective masses", "method": {"name": "r²SCAN without spin–orbit coupling or phonons, as the bare bands' conductivity masses, averaged over each edge's carriers at 300 K", "program": "The DFT code and BoltzTraP2 26.3.1"}, "notes": ["A carrier's mass is the harmonic mean over directions.", "The distance to the next band is the least at one k-point, among the states within 0.1 eV of the edge.", "Coordinates of k are in the reciprocal axes of the conventional cell.", "The remaining notes are on the crystal's structure and ground state.", "In a wide-gap oxide of Ti, V, Nb, Ta, Mo or W, the gap in r²SCAN is typically 0 to 15% below the measured edge of absorption, by our tests."], "caution": "Some of these results are doubtful; see the notes after them.", "structure": {"cell": {"a": 4.918, "c": 13.263}, "sites": [["Mg", "3a", 0, 0, 0], ["Al", "3a", 0, 0, 0.2132], ["Al", "3a", 0, 0, 0.7088], ["Ti", "3a", 0, 0, 0.5036], ["O", "9b", 0.03, 0.3474, 0.7814], ["O", "9b", 0.0552, 0.7004, 0.2782]], "relaxed_in": "r²SCAN", "starting_structure": "a calculated one from the Alexandria database"}, "values": {"electron_mass_mₑ": 7.2, "electron_masses_by_direction_mₑ": {"in the ab plane": 5.3, "along c": 26}, "electron_density_of_states_mass_mₑ": 22, "effective_density_of_conduction_states_at_300_K_per_cm3": 2.7e+21, "conduction_bottom_at": "zone-boundary point k = (0.5, 0, 0.5)", "distance_to_the_next_conduction_band_eV": 0.03, "hole_mass_mₑ": 3.4, "hole_masses_by_direction_mₑ": {"in the ab plane": 2.6, "along c": 7.9}, "hole_density_of_states_mass_mₑ": 5.3, "effective_density_of_valence_states_at_300_K_per_cm3": 3.1e+20, "valence_top_at": "near k = (0, 0, 0.44)", "distance_to_the_next_valence_band_eV": 0.0}, "ground_state": {"method": "r²SCAN", "program": "dft", "energy_above_hull_meV_per_atom": 46, "magnetic_order": "none"}, "notes_on_the_results": {"on_the_method": {"known_error": "We have no test on bands as narrow as its electrons' and holes', whose masses depend strongly on the functional, and whose real carriers often hop as small polarons."}}, "run_times": {"this_property": ["r²SCAN single point with band energies, 3 runs (10 atoms, 100 k-points): from 4 s (bands at 2 k-points) to 12 s (bands at 72 k-points) on 4 vCPUs (AMD EPYC), summing to 25 s.", "r²SCAN single point with band energies, 3 runs (10 atoms, 100 k-points): from 9 s (bands at 306 k-points) to 12 s (bands at 320 k-points) on 16 vCPUs (AMD EPYC), summing to 31 s.", "BoltzTraP2, band interpolation and Boltzmann transport (10 atoms, 7 bands, 463 irreducible k-points): 13 s on 4 vCPUs (AMD EPYC).", "Together these used 11 vCPU-minutes."]}}